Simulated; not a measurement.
{"formula": "As", "space_group": "R-3m", "property": "shifts of the vibrations at Γ with pressure", "method": {"name": "harmonic modes at Γ, from force constants by displacements in r²SCAN+rVV10, in cells with 2% less and more volume, with the shape and atoms relaxed", "program": "The DFT code, with our own scripts for the modes and their slopes", "known_error": "In our only test on a metal, Sb, the slope was nearly twice the measured one, while in 14 insulators without moments, half of 62 measured slopes, all under 10 cm⁻¹ per GPa, were met within 0.4."}, "notes": ["A Grüneisen parameter is −d ln ν/d ln V, and a slope is that times the frequency over the bulk modulus, both at zero pressure and 0 K.", "In our tests on 20 non-magnetic metals in r²SCAN, 1.5 times the k-points along each axis changed the highest line's Grüneisen parameter by 3% or less in 18, and by 10 and 14% in the other two.", "In our tests, two codes' Grüneisen parameters differed by up to 0.15 for lines above 170 cm⁻¹, and mostly by up to 0.4 for those from 90 to 150, and none under 90 was compared.", "The k-points can move a metal's low modes far: in our tests a denser mesh raised one by half in one metal, and made a large imaginary one real in another."], "values": {"highest_mode_slope_cm-1_per_GPa": -5.9, "highest_mode_gruneisen_parameter": -0.62, "least_gruneisen_parameter_of_modes_from_50_cm-1": -1.65, "modes": [{"frequency_cm-1": 192, "symmetry": "Eg", "allowed_in": "Raman", "gruneisen_parameter": -1.65, "slope_cm-1_per_GPa": -11.5}, {"frequency_cm-1": 262, "symmetry": "A1g", "allowed_in": "Raman", "gruneisen_parameter": -0.62, "slope_cm-1_per_GPa": -5.9}], "bulk_modulus_GPa": 28, "percent_change_of_axes_for_1_percent_of_volume": {"a": -0.03, "c": 1.05}}, "measured": ["The measured highest Raman-active phonon that isn't an LO mode is 256 cm⁻¹, at room temperature, by Raman spectroscopy, on a single crystal (Karn et al., arXiv:2409.11016, 2024).", "A measured frequency includes anharmonicity, which a harmonic one leaves out, and a mode that the measurement doesn't see can lie higher.", "Measured: bulk modulus 59 GPa.", "Measured: bulk modulus 41.2 GPa (single crystal, single-crystal X-ray diffraction in helium at room temperature)."], "structure": {"cell": {"a": 3.76, "c": 10.75}, "sites": [["As", "6c", 0, 0, 0.2259]], "relaxed_in": "r²SCAN+rVV10", "starting_structure": "a measured one from the Crystallography Open Database"}, "ground_state": {"method": "r²SCAN+rVV10", "program": "dft", "energy_above_hull_meV_per_atom": 0, "magnetic_order": "none"}, "notes_on_the_results": {"notes": ["A separate calculation of its harmonic spectrum, by frozen waves, found no imaginary mode at its own wavevectors."]}, "run_times": {"this_property": ["r²SCAN+rVV10 relaxation in a fixed cell, 7 runs (2 atoms, 5,488 k-points): from 7 s (1 step) to 10 s (3 steps) on 16 vCPUs (AMD EPYC), summing to 60 s.", "r²SCAN+rVV10 finite-difference Γ-point phonons with their ground state, 3 runs (2 atoms, 5,488 k-points): 29 to 36 s each on 16 vCPUs (AMD EPYC), summing to 98 s.", "Together these used 42 vCPU-minutes."]}}